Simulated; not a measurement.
{"formula": "Sr3TcH7", "space_group": "P6_3/mmc", "property": "spin–orbit splittings at the band edges", "method": {"name": "r²SCAN with spin–orbit coupling", "program": "dft", "known_error": "In our tests on 11 semiconductors with no atom heavier than tellurium, r²SCAN's split-off energies were typically 5% under the measured ones (in Carrier and Wei, arXiv:cond-mat/0403409), while its gaps are usually too narrow, and its spin splittings have had only one test against measurement (Sakano et al., arXiv:1205.3005)."}, "notes": ["The bands, and so the gap, were made self-consistent with spin–orbit coupling, with no atom moved.", "The crystal has an inversion, which with time reversal keeps every level twofold, so no band's spins are split.", "The remaining notes are on the crystal's structure and ground state.", "The gap in r²SCAN is typically 20 to 30% too narrow, by our tests."], "values": {"r²SCAN_gap_without_the_coupling_eV": 1.15, "r²SCAN_gap_with_the_coupling_eV": 1.11, "valence_top_at": "Γ", "conduction_bottom_at": "M", "valence_spin_splitting_meV": 0, "valence_spin_splitting_coefficient_α_eV_Å": 0, "conduction_spin_splitting_meV": 0, "conduction_spin_splitting_coefficient_α_eV_Å": 0}, "structure": {"cell": {"a": 5.473, "c": 12.898}, "sites": [["Sr", "2b", 0, 0, 0.25], ["Sr", "4f", "1/3", "2/3", 0.0622], ["Tc", "2a", 0, 0, 0], ["H", "2c", "1/3", "2/3", 0.25], ["H", "12k", 0.1523, 0.3046, 0.5839]], "relaxed_in": "r²SCAN", "starting_structure": "a guess, made by putting other elements into a known structure and scaling its cell"}, "ground_state": {"method": "r²SCAN", "program": "dft", "energy_above_hull_meV_per_atom": 3, "magnetic_order": "none"}, "notes_on_the_results": {"notes": ["Without the coupling, neither edge is a threefold level that lies clear of the other bands, so no split-off energy is given."]}, "run_times": {"this_property": ["r²SCAN+SOC single point with band energies (22 atoms, 50 k-points, with a search for the band edges over many further k-points): 10 s on 16 vCPUs (Intel Xeon)."]}}